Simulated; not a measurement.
{"series": "A free film of ZrO2 with faces that come from the fluorite cube's {111}, 5 layers of cations thick, at its crystal's own lattice, with 4 × (O replaced by NH) on each face of the cell", "what_changes": "the phase and its face", "about": "These values are gathered from the members' own records, and the series may have further members that aren't given here. A pair of members is compared in the methods that have both. The methods disagree on it if two put it in opposite orders, each by more than any stated margin, and it's otherwise too close to tell if one is within that margin. Signs are counted likewise. A percentage is null where the mean size is within the margin. Agreement between methods doesn't show that they're right.", "quantities": [{"quantity": "the mean surface energy of its two faces, against free NH3 and H2O at 0 K, in J/m²", "methods_and_checks": ["Single points, in VASP unless another code is named, on r²SCAN+rVV10 structures that the learned potential PET-MAD searched, at 0 K with static nuclei. One-shot HSE06 is HSE06's energy and levels on r²SCAN+rVV10's orbitals, without self-consistency. It hasn't been checked against measurements. A search with twice the effort, from another seed, found a lower form, by over 0.02 J/m², in 3 of 34 films with an ending or moved ions that keep their phase. The largest gain was 0.09 J/m², or 8% of their mean surface energy. The records give the forms so found, but a film with no such start may have missed as much."], "members": [{"member": "monoclinic (P2₁/c), (-111)", "r²SCAN+rVV10": 2.997, "r²SCAN": 2.819, "PBEsol": 2.585, "LDA": 2.801, "one-shot HSE06": 2.604}, {"member": "monoclinic (P2₁/c), (111)", "r²SCAN+rVV10": 3.017, "r²SCAN": 2.836, "PBEsol": 2.632, "LDA": 2.873, "one-shot HSE06": 2.633}, {"member": "polar orthorhombic (Pca2₁), (111)", "note": "Its faces have over 11 μC/cm² of uncancelled charge."}, {"member": "tetragonal (P4₂/nmc), (101)", "r²SCAN+rVV10": 2.997, "r²SCAN": 2.791, "PBEsol": 2.549, "LDA": 2.835, "one-shot HSE06": 2.567}], "agreement": {"margin": 0.02, "all methods": {"on_each_member's_sign": {"agree": 3, "disagree": 0}, "on_each_pair's_order": {"agree": 0, "disagree": 1, "too_close_to_tell": 2}}, "r²SCAN against r²SCAN+rVV10": {"on_each_member's_sign": {"agree": 3, "disagree": 0}, "on_each_pair's_order": {"agree": 0, "disagree": 0, "too_close_to_tell": 3}, "mean_difference": -0.188, "mean_absolute_difference_as_percent_of_the_mean_size": 6.3, "mean_absolute_difference_in_changes_between_members_as_percent_of_their_mean_size": null}, "PBEsol against r²SCAN+rVV10": {"on_each_member's_sign": {"agree": 3, "disagree": 0}, "on_each_pair's_order": {"agree": 0, "disagree": 0, "too_close_to_tell": 3}, "mean_difference": -0.415, "mean_absolute_difference_as_percent_of_the_mean_size": 13.8, "mean_absolute_difference_in_changes_between_members_as_percent_of_their_mean_size": null}, "LDA against r²SCAN+rVV10": {"on_each_member's_sign": {"agree": 3, "disagree": 0}, "on_each_pair's_order": {"agree": 0, "disagree": 0, "too_close_to_tell": 3}, "mean_difference": -0.167, "mean_absolute_difference_as_percent_of_the_mean_size": 5.6, "mean_absolute_difference_in_changes_between_members_as_percent_of_their_mean_size": null}, "one-shot HSE06 against r²SCAN+rVV10": {"on_each_member's_sign": {"agree": 3, "disagree": 0}, "on_each_pair's_order": {"agree": 0, "disagree": 0, "too_close_to_tell": 3}, "mean_difference": -0.402, "mean_absolute_difference_as_percent_of_the_mean_size": 13.4, "mean_absolute_difference_in_changes_between_members_as_percent_of_their_mean_size": null}}}, {"quantity": "the film's energy over the compound's usual crystal, against free NH3 and H2O at 0 K, in meV per cation", "methods_and_checks": ["Single points, in VASP unless another code is named, on r²SCAN+rVV10 structures that the learned potential PET-MAD searched, at 0 K with static nuclei. One-shot HSE06 is HSE06's energy and levels on r²SCAN+rVV10's orbitals, without self-consistency. It hasn't been checked against measurements. A search with twice the effort, from another seed, found a lower form, by over 0.02 J/m², in 3 of 34 films with an ending or moved ions that keep their phase. The largest gain was 0.09 J/m², or 8% of their mean surface energy. The records give the forms so found, but a film with no such start may have missed as much."], "members": [{"member": "monoclinic (P2₁/c), (-111)", "r²SCAN+rVV10": 830.1, "r²SCAN": 781.0, "PBEsol": 716.1, "LDA": 775.8, "one-shot HSE06": 721.2}, {"member": "monoclinic (P2₁/c), (111)", "r²SCAN+rVV10": 930.4, "r²SCAN": 874.6, "PBEsol": 811.7, "LDA": 886.1, "one-shot HSE06": 812.0}, {"member": "polar orthorhombic (Pca2₁), (111)", "note": "Its faces have over 11 μC/cm² of uncancelled charge.", "r²SCAN+rVV10": 919.5, "r²SCAN": 880.1, "PBEsol": 813.4, "LDA": 869.6, "one-shot HSE06": 829.7}, {"member": "tetragonal (P4₂/nmc), (101)", "r²SCAN+rVV10": 911.5, "r²SCAN": 872.0, "PBEsol": 802.0, "LDA": 859.2, "one-shot HSE06": 825.3}], "agreement": {"margin": 3.0, "all methods": {"on_each_member's_sign": {"agree": 4, "disagree": 0}, "on_each_pair's_order": {"agree": 4, "disagree": 2}}, "r²SCAN against r²SCAN+rVV10": {"on_each_member's_sign": {"agree": 4, "disagree": 0}, "on_each_pair's_order": {"agree": 4, "disagree": 1, "too_close_to_tell": 1}, "mean_difference": -45.9, "mean_absolute_difference_as_percent_of_the_mean_size": 5.1, "mean_absolute_difference_in_changes_between_members_as_percent_of_their_mean_size": 19.0}, "PBEsol against r²SCAN+rVV10": {"on_each_member's_sign": {"agree": 4, "disagree": 0}, "on_each_pair's_order": {"agree": 5, "disagree": 0, "too_close_to_tell": 1}, "mean_difference": -112.0, "mean_absolute_difference_as_percent_of_the_mean_size": 12.5, "mean_absolute_difference_in_changes_between_members_as_percent_of_their_mean_size": 13.7}, "LDA against r²SCAN+rVV10": {"on_each_member's_sign": {"agree": 4, "disagree": 0}, "on_each_pair's_order": {"agree": 6, "disagree": 0}, "mean_difference": -50.2, "mean_absolute_difference_as_percent_of_the_mean_size": 5.6, "mean_absolute_difference_in_changes_between_members_as_percent_of_their_mean_size": 10.5}, "one-shot HSE06 against r²SCAN+rVV10": {"on_each_member's_sign": {"agree": 4, "disagree": 0}, "on_each_pair's_order": {"agree": 4, "disagree": 2}, "mean_difference": -101.0, "mean_absolute_difference_as_percent_of_the_mean_size": 11.2, "mean_absolute_difference_in_changes_between_members_as_percent_of_their_mean_size": 37.5}}}, {"quantity": "the film's gap, in eV", "methods_and_checks": ["Single points, in VASP unless another code is named, on r²SCAN+rVV10 structures that the learned potential PET-MAD searched, at 0 K with static nuclei. One-shot HSE06 is HSE06's energy and levels on r²SCAN+rVV10's orbitals, without self-consistency. The crystals' ionisation energies in HSE06, one-shot or self-consistent, against 9 from photoemission on oxides and GaN: 7% off on average (our mark is 10%), and 3 are too large in size; the changes between them are 71% off (mark 50%), and 24 of 27 go the right way. This missed our marks. A search with twice the effort, from another seed, found a lower form, by over 0.02 J/m², in 3 of 34 films with an ending or moved ions that keep their phase. The largest gain was 0.09 J/m², or 8% of their mean surface energy. The records give the forms so found, but a film with no such start may have missed as much. With hydrogen on the faces, the levels depend on which of several nearly tied arrangements is lowest. In 33 of our first 94 watered films with several forms, those within 0.1 eV of each other differed by over 0.5 eV in the vacuum's step, and by up to 1.9 eV, or 30% of an ionisation energy. One-shot gaps are wider than self-consistent ones by 10% in TiO2, 32% in CeO2, and within 5% of them in our other compounds that had both."], "members": [{"member": "monoclinic (P2₁/c), (-111)", "r²SCAN+rVV10": 3.81, "one-shot HSE06": 4.72}, {"member": "monoclinic (P2₁/c), (111)", "r²SCAN+rVV10": 3.88, "one-shot HSE06": 4.9}, {"member": "polar orthorhombic (Pca2₁), (111)", "note": "Its faces have over 11 μC/cm² of uncancelled charge.", "r²SCAN+rVV10": 2.92, "one-shot HSE06": 3.85}, {"member": "tetragonal (P4₂/nmc), (101)", "r²SCAN+rVV10": 3.98, "one-shot HSE06": 5.01}], "agreement": {"margin": 0.05, "one-shot HSE06 against r²SCAN+rVV10": {"on_each_member's_sign": {"agree": 4, "disagree": 0}, "on_each_pair's_order": {"agree": 6, "disagree": 0}, "mean_difference": 0.973, "mean_absolute_difference_as_percent_of_the_mean_size": 26.7, "mean_absolute_difference_in_changes_between_members_as_percent_of_their_mean_size": 13.8}}}, {"quantity": "the crystal's ionisation energy through the film's faces, as their mean, in eV", "methods_and_checks": ["Single points, in VASP unless another code is named, on r²SCAN+rVV10 structures that the learned potential PET-MAD searched, at 0 K with static nuclei. One-shot HSE06 is HSE06's energy and levels on r²SCAN+rVV10's orbitals, without self-consistency. The crystals' ionisation energies in HSE06, one-shot or self-consistent, against 9 from photoemission on oxides and GaN: 7% off on average (our mark is 10%), and 3 are too large in size; the changes between them are 71% off (mark 50%), and 24 of 27 go the right way. This missed our marks. A search with twice the effort, from another seed, found a lower form, by over 0.02 J/m², in 3 of 34 films with an ending or moved ions that keep their phase. The largest gain was 0.09 J/m², or 8% of their mean surface energy. The records give the forms so found, but a film with no such start may have missed as much. With hydrogen on the faces, the levels depend on which of several nearly tied arrangements is lowest. In 33 of our first 94 watered films with several forms, those within 0.1 eV of each other differed by over 0.5 eV in the vacuum's step, and by up to 1.9 eV, or 30% of an ionisation energy. One-shot gaps are wider than self-consistent ones by 10% in TiO2, 32% in CeO2, and within 5% of them in our other compounds that had both."], "members": [{"member": "monoclinic (P2₁/c), (-111)", "r²SCAN+rVV10": 5.04, "one-shot HSE06": 5.77}, {"member": "monoclinic (P2₁/c), (111)", "r²SCAN+rVV10": 5.6, "one-shot HSE06": 6.33}, {"member": "polar orthorhombic (Pca2₁), (111)", "note": "Its faces have over 11 μC/cm² of uncancelled charge."}, {"member": "tetragonal (P4₂/nmc), (101)", "r²SCAN+rVV10": 5.96, "one-shot HSE06": 6.67}], "agreement": {"margin": 0.05, "one-shot HSE06 against r²SCAN+rVV10": {"on_each_member's_sign": {"agree": 3, "disagree": 0}, "on_each_pair's_order": {"agree": 3, "disagree": 0}, "mean_difference": 0.723, "mean_absolute_difference_as_percent_of_the_mean_size": 13.1, "mean_absolute_difference_in_changes_between_members_as_percent_of_their_mean_size": 2.2}}}, {"quantity": "the energy of the change from the bare film, against free NH3 and H2O at 0 K, in eV for each (O replaced by NH)", "methods_and_checks": ["Single points, in VASP unless another code is named, on r²SCAN+rVV10 structures that the learned potential PET-MAD searched, at 0 K with static nuclei. One-shot HSE06 is HSE06's energy and levels on r²SCAN+rVV10's orbitals, without self-consistency. It hasn't been checked against measurements. A search with twice the effort, from another seed, found a lower form, by over 0.02 J/m², in 3 of 34 films with an ending or moved ions that keep their phase. The largest gain was 0.09 J/m², or 8% of their mean surface energy. The records give the forms so found, but a film with no such start may have missed as much."], "members": [{"member": "monoclinic (P2₁/c), (-111)", "r²SCAN+rVV10": 1.132, "r²SCAN": 1.163, "PBEsol": 1.041, "LDA": 1.044, "one-shot HSE06": 1.08}, {"member": "monoclinic (P2₁/c), (111)", "r²SCAN+rVV10": 1.12, "r²SCAN": 1.153, "PBEsol": 1.04, "LDA": 1.044, "one-shot HSE06": 1.072}, {"member": "polar orthorhombic (Pca2₁), (111)", "note": "Its faces have over 11 μC/cm² of uncancelled charge.", "r²SCAN+rVV10": 1.077, "r²SCAN": 1.112, "PBEsol": 0.981, "LDA": 0.978, "one-shot HSE06": 1.029}, {"member": "tetragonal (P4₂/nmc), (101)", "r²SCAN+rVV10": 1.09, "r²SCAN": 1.102, "PBEsol": 0.963, "LDA": 1.01, "one-shot HSE06": 0.999}], "agreement": {"margin": 0.03, "all methods": {"on_each_member's_sign": {"agree": 4, "disagree": 0}, "on_each_pair's_order": {"agree": 3, "disagree": 0, "too_close_to_tell": 3}}, "r²SCAN against r²SCAN+rVV10": {"on_each_member's_sign": {"agree": 4, "disagree": 0}, "on_each_pair's_order": {"agree": 3, "disagree": 0, "too_close_to_tell": 3}, "mean_difference": 0.0278, "mean_absolute_difference_as_percent_of_the_mean_size": 2.5, "mean_absolute_difference_in_changes_between_members_as_percent_of_their_mean_size": 36.4}, "PBEsol against r²SCAN+rVV10": {"on_each_member's_sign": {"agree": 4, "disagree": 0}, "on_each_pair's_order": {"agree": 3, "disagree": 0, "too_close_to_tell": 3}, "mean_difference": -0.0985, "mean_absolute_difference_as_percent_of_the_mean_size": 8.9, "mean_absolute_difference_in_changes_between_members_as_percent_of_their_mean_size": 74.9}, "LDA against r²SCAN+rVV10": {"on_each_member's_sign": {"agree": 4, "disagree": 0}, "on_each_pair's_order": {"agree": 3, "disagree": 0, "too_close_to_tell": 3}, "mean_difference": -0.0857, "mean_absolute_difference_as_percent_of_the_mean_size": 7.8, "mean_absolute_difference_in_changes_between_members_as_percent_of_their_mean_size": 39.5}, "one-shot HSE06 against r²SCAN+rVV10": {"on_each_member's_sign": {"agree": 4, "disagree": 0}, "on_each_pair's_order": {"agree": 3, "disagree": 0, "too_close_to_tell": 3}, "mean_difference": -0.0597, "mean_absolute_difference_as_percent_of_the_mean_size": 5.4, "mean_absolute_difference_in_changes_between_members_as_percent_of_their_mean_size": 68.2}}}, {"quantity": "the mean surface stress, in N/m", "methods_and_checks": ["Single points, in VASP unless another code is named, on r²SCAN+rVV10 structures that the learned potential PET-MAD searched, at 0 K with static nuclei. One-shot HSE06 is HSE06's energy and levels on r²SCAN+rVV10's orbitals, without self-consistency. It hasn't been checked against measurements. A search with twice the effort, from another seed, found a lower form, by over 0.02 J/m², in 3 of 34 films with an ending or moved ions that keep their phase. The largest gain was 0.09 J/m², or 8% of their mean surface energy. The records give the forms so found, but a film with no such start may have missed as much."], "members": [{"member": "monoclinic (P2₁/c), (-111)", "r²SCAN+rVV10": 1.56}, {"member": "monoclinic (P2₁/c), (111)", "r²SCAN+rVV10": 2.25}, {"member": "polar orthorhombic (Pca2₁), (111)", "note": "Its faces have over 11 μC/cm² of uncancelled charge."}, {"member": "tetragonal (P4₂/nmc), (101)", "r²SCAN+rVV10": 1.96}]}]}